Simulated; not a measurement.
{"material": "AlN with Lu on 4.17% of the cation sites, stress-free", "series": ["AlN with 2 X on cation sites, in a cell of 48 formula units, stress-free: the element X changes", "Wurtzites with 2 Lu on cation sites, in a cell of 48 formula units, stress-free: the host changes", "AlN with n Lu on cation sites, in a cell of 48 formula units, stress-free: the number n changes"], "method": "Plane-wave PAW DFT in our DFT code, with static nuclei, in a neutral periodic cell of 48 formula units, Al46Lu2N48. Structures were searched with the learned potential PET-MAD, which also proposed the steps, and relaxed on r²SCAN+rVV10's forces at the k-point (¼, ¼, ¼). Values in r²SCAN, PBEsol and LDA are each relaxed again in that functional, on its own lattice, and HSE06's are single points on the r²SCAN+rVV10 structures. Energies, gaps and charges are taken on four k-points that include Γ, after a search for lower electronic states, which also tries spin in the main method, and in the others if the gap is narrow. A gap is between the last filled and the first empty level there, a defect's included. The smooth cutoff is centred at 570 eV, or 510 eV in HSE06. The cell's size and c/a are free, and it keeps its hexagonal or cubic shape. The cations are in one fixed quasi-random arrangement. Coordinations are Hoppe's effective ones, with their weighted bond lengths. The layered structure is the wurtzite's own cell, relaxed with each column's mean buckling held at zero, so it needn't be a minimum. Rock salt and zinc blende have a quasi-random arrangement of their own. Two cells' levels are lined up by the mean electrostatic potential at their N atoms. There is no vibrational, surface or interface energy.", "known_errors": ["The checks against measurements give mean differences, for r²SCAN+rVV10 unless another method is named. Our marks were set beforehand. A value's is in brackets, and changes between compositions or stresses have to be within 50% of their size, with 80% going the right way.", "The lattice constant a, against AlScN and GaScN films: 0.8% off on 13 values (mark 1%); the changes are 31% off; 9 of 9 go the right way. This met our marks.", "The ratio c/a, against AlScN, AlBN, GaScN and ZnMgO films: 0.9% off on 20 values (mark 1.5%); the changes are 33% off; 12 of 12 go the right way. This met our marks.", "The HSE06 gap, against AlScN, AlBN, AlYN and ZnMgO films: 12% off on 13 values (mark 10%); the changes are 39% off; 7 of 8 go the right way. This missed our marks.", "The dopant's share past which rock salt is lower than wurtzite, against where it first appears in films: 33% off on 4 values (mark 25%). This missed our marks. It's 49% against 35 to 40% in AlScN, 37% against 58% in ZnMgO, and 19% against 30% in AlCrN.", "Other dopants weren't checked, nor the effects of vacancies or strain.", "VASP's r²SCAN+rVV10 differs by 1% on 7 energies (of 339 meV per formula unit on average).", "In undoped crystals, on 33 energies (of 350 meV per formula unit on average), the differences from the RPA are 3% for r²SCAN+rVV10, 5% for r²SCAN, 9% for PBEsol, 6% for LDA and 4% for HSE06.", "A doped cell's stress-free phases are searched twice, the second time harder. So a lower form may remain.", "Another quasi-random arrangement of the dopants changed 36 energies between phases by 5% on average, and 27 meV per formula unit at most."], "energy_over_the_wurtzite_phase_meV_per_formula_unit": {"layered hexagonal (held flat)": {"r²SCAN+rVV10": 212.1, "r²SCAN": 222.2, "PBEsol": 176.6, "LDA": 173.0, "HSE06": 211.1, "methods_agree_on_the_sign": "yes"}, "rock salt": {"r²SCAN+rVV10": 312.2, "r²SCAN": 354.5, "PBEsol": 217.9, "LDA": 204.6, "HSE06": 305.9, "methods_agree_on_the_sign": "yes"}, "zinc blende": {"r²SCAN+rVV10": 54.2, "r²SCAN": 54.5, "PBEsol": 50.1, "LDA": 50.8, "HSE06": 58.9, "methods_agree_on_the_sign": "yes"}}, "lowest_of_these": {"r²SCAN+rVV10": "wurtzite", "r²SCAN": "wurtzite", "PBEsol": "wurtzite", "LDA": "wurtzite", "HSE06": "wurtzite"}, "changes": {"from": "AlN, stress-free", "the layered hexagonal (held flat) phase's energy over the wurtzite phase's, in meV per formula unit": {"r²SCAN+rVV10": -5.3, "r²SCAN": -5.2, "PBEsol": -8.1, "LDA": -8.2, "HSE06": -4.8, "methods_agree_on_the_sign": "yes"}, "the rock salt phase's energy over the wurtzite phase's, in meV per formula unit": {"r²SCAN+rVV10": 11.3, "r²SCAN": 12.3, "PBEsol": 9.2, "LDA": 10.6, "HSE06": 15.5, "methods_agree_on_the_sign": "yes"}, "the zinc blende phase's energy over the wurtzite phase's, in meV per formula unit": {"r²SCAN+rVV10": 6.3, "r²SCAN": 6.2, "PBEsol": 5.6, "LDA": 5.7, "HSE06": 6.6, "methods_agree_on_the_sign": "yes"}, "the wurtzite phase's gap, in eV": {"r²SCAN+rVV10": -0.16, "r²SCAN": -0.16, "PBEsol": -0.13, "LDA": -0.15, "HSE06": -0.17, "methods_agree_on_the_sign": "yes"}, "the wurtzite phase's last filled and first empty levels, in eV": {"HSE06": [-0.02, -0.19]}}, "phases": {"wurtzite": {"search": "PET-MAD relaxed 51 starts, of which 51 kept this phase, and r²SCAN+rVV10 refined 2.", "r²SCAN+rVV10": {"a_A": 3.129, "c_A": 4.996, "c_over_a": 1.597, "mean_u": 0.3825, "least_and_most_buckling_of_a_column_A": [0.44, 0.62], "volume_per_cation_site_A3": 21.18, "by_element": {"Al": {"coordination": 4.0, "bond_A": 1.893, "bader_charge_e": 2.5}, "Lu": {"coordination": 4.0, "bond_A": 2.127, "bader_charge_e": 1.93}, "N": {"coordination": 3.9, "bond_A": 1.897, "bader_charge_e": -2.48}}}, "r²SCAN": {"a_A": 3.132, "c_A": 5.003}, "PBEsol": {"a_A": 3.137, "c_A": 5.004}, "LDA": {"a_A": 3.113, "c_A": 4.965}, "gap_eV": {"r²SCAN+rVV10": 4.73, "r²SCAN": 4.74, "PBEsol": 3.98, "LDA": 4.27, "HSE06": 5.46}}, "layered hexagonal (held flat)": {"r²SCAN+rVV10": {"a_A": 3.315, "c_A": 4.174, "c_over_a": 1.259, "mean_u": 0.5, "least_and_most_buckling_of_a_column_A": [0.0, 0.0], "volume_per_cation_site_A3": 19.86, "by_element": {"Al": {"coordination": 4.7, "bond_A": 1.95, "bader_charge_e": 2.52}, "Lu": {"coordination": 4.9, "bond_A": 2.144, "bader_charge_e": 1.92}, "N": {"coordination": 4.6, "bond_A": 1.955, "bader_charge_e": -2.5}}}, "r²SCAN": {"a_A": 3.318, "c_A": 4.18}, "PBEsol": {"a_A": 3.327, "c_A": 4.178}, "LDA": {"a_A": 3.301, "c_A": 4.138}, "gap_eV": {"r²SCAN+rVV10": 3.75, "r²SCAN": 3.77, "PBEsol": 3.09, "LDA": 3.35, "HSE06": 4.49}, "last_filled_and_first_empty_levels'_shifts_from_the_wurtzite_phase_eV": {"HSE06": [1.25, 0.28]}}, "rock salt": {"search": "PET-MAD relaxed 51 starts, of which 51 kept this phase, and r²SCAN+rVV10 refined 2.", "r²SCAN+rVV10": {"a_A": 4.075, "volume_per_cation_site_A3": 16.91, "by_element": {"Al": {"coordination": 5.9, "bond_A": 2.029, "bader_charge_e": 2.54}, "Lu": {"coordination": 6.0, "bond_A": 2.172, "bader_charge_e": 1.94}, "N": {"coordination": 5.9, "bond_A": 2.033, "bader_charge_e": -2.52}}}, "r²SCAN": {"a_A": 4.08}, "PBEsol": {"a_A": 4.084}, "LDA": {"a_A": 4.05}, "gap_eV": {"r²SCAN+rVV10": 4.65, "r²SCAN": 4.68, "PBEsol": 3.96, "LDA": 3.94, "HSE06": 5.4}, "last_filled_and_first_empty_levels'_shifts_from_the_wurtzite_phase_eV": {"HSE06": [0.97, 0.9]}}, "zinc blende": {"search": "PET-MAD relaxed 51 starts, of which 51 kept this phase, and r²SCAN+rVV10 refined 2.", "r²SCAN+rVV10": {"a_A": 4.396, "volume_per_cation_site_A3": 21.24, "by_element": {"Al": {"coordination": 4.0, "bond_A": 1.895, "bader_charge_e": 2.49}, "Lu": {"coordination": 4.0, "bond_A": 2.122, "bader_charge_e": 1.91}, "N": {"coordination": 3.9, "bond_A": 1.899, "bader_charge_e": -2.47}}}, "r²SCAN": {"a_A": 4.401}, "PBEsol": {"a_A": 4.406}, "LDA": {"a_A": 4.371}, "gap_eV": {"r²SCAN+rVV10": 3.77, "r²SCAN": 3.81, "PBEsol": 3.11, "LDA": 3.15, "HSE06": 4.47}, "last_filled_and_first_empty_levels'_shifts_from_the_wurtzite_phase_eV": {"HSE06": [-0.1, -1.09]}}}, "r²SCAN+rVV10_structure_of_the_wurtzite_phase": {"cell_A": [[9.386, 0.0, 0.0], [0.0, 10.838, 0.0], [0.0, 0.0, 9.992]], "fractional_positions": {"Al": "0.9996 0.0015 0.0001; 0.1651 0.2518 0.9998; 0.0021 0.1673 0.2503; 0.1657 0.4187 0.2500; 0.9970 0.9989 0.5001; 0.1651 0.2565 0.5001; 0.0007 0.1667 0.7493; 0.1666 0.4176 0.7500; 0.9996 0.4998 0.9998; 0.1664 0.7479 0.0005; 0.0028 0.6671 0.2502; 0.1615 0.9138 0.2455; 0.9975 0.4996 0.5001; 0.1624 0.7461 0.4997; 0.0008 0.6657 0.7504; 0.1653 0.9155 0.7555; 0.3325 0.0010 0.0020; 0.5006 0.2502 0.0002; 0.3310 0.1729 0.2464; 0.4993 0.4120 0.2498; 0.5015 0.2552 0.4997; 0.3328 0.1685 0.7551; 0.4985 0.4160 0.7505; 0.3332 0.4998 0.0001; 0.4953 0.7510 0.9957; 0.3296 0.6675 0.2501; 0.5006 0.9179 0.2450; 0.3336 0.5007 0.4992; 0.5030 0.7467 0.5060; 0.3319 0.6660 0.7496; 0.5010 0.9176 0.7556; 0.6681 0.0010 0.0000; 0.8342 0.2488 0.0001; 0.6667 0.1659 0.2494; 0.8347 0.4107 0.2495; 0.6703 0.9983 0.4993; 0.8334 0.2482 0.4999; 0.6665 0.1667 0.7495; 0.8349 0.4146 0.7508; 0.6671 0.4945 0.9960; 0.8382 0.7529 0.9962; 0.8378 0.9210 0.2499; 0.6691 0.4974 0.5066; 0.8351 0.7508 0.5057; 0.6676 0.6661 0.7518; 0.8337 0.9182 0.7502", "Lu": "0.3332 0.0009 0.4931; 0.6669 0.6663 0.2457", "N": "0.0013 0.0042 0.1892; 0.1642 0.2537 0.1893; 0.0017 0.1665 0.4418; 0.1645 0.4213 0.4406; 0.0012 0.0000 0.6912; 0.1670 0.2510 0.6913; 0.0007 0.1670 0.9395; 0.1665 0.4176 0.9406; 0.9980 0.5003 0.1909; 0.1662 0.7475 0.1896; 0.9965 0.6639 0.4414; 0.1473 0.9058 0.4330; 0.9995 0.4995 0.6907; 0.1662 0.7502 0.6907; 0.0011 0.6653 0.9392; 0.1656 0.9154 0.9458; 0.3304 0.0032 0.1978; 0.5002 0.2475 0.1894; 0.3328 0.1889 0.4335; 0.5028 0.4204 0.4412; 0.3326 0.0004 0.7083; 0.4994 0.2497 0.6910; 0.3324 0.1683 0.9451; 0.4978 0.4157 0.9395; 0.3342 0.4999 0.1917; 0.4802 0.7582 0.1813; 0.3340 0.6678 0.4421; 0.5194 0.9048 0.4328; 0.3332 0.4999 0.6898; 0.4993 0.7509 0.6967; 0.3313 0.6651 0.9385; 0.5009 0.9187 0.9443; 0.6686 0.0002 0.1896; 0.8353 0.2459 0.1910; 0.6655 0.1660 0.4411; 0.8330 0.4141 0.4413; 0.6661 0.9999 0.6906; 0.8335 0.2487 0.6902; 0.6668 0.1672 0.9402; 0.8357 0.4145 0.9398; 0.6673 0.4794 0.1830; 0.8527 0.7611 0.1835; 0.6700 0.6633 0.4612; 0.8339 0.9162 0.4414; 0.6673 0.4977 0.6968; 0.8348 0.7510 0.6959; 0.6673 0.6662 0.9469; 0.8338 0.9192 0.9390"}}, "run_times": ["one phase's search with PET-MAD, and its r²SCAN+rVV10 relaxations in our DFT code, 6 runs (96 atoms): 107 to 233 s each on 4 vCPUs (AMD EPYC).", "one route's r²SCAN+rVV10 relaxations and elastic bands in our DFT code, with starts and steps from PET-MAD (96 atoms): 649 s on 4 vCPUs (AMD EPYC).", "r²SCAN+rVV10 single points in our DFT code, with a search for lower electronic states and Bader charges (96 atoms): 139 s on 16 vCPUs (AMD EPYC).", "the phases, bands and saddle relaxed again in r²SCAN, in our DFT code, with steps from PET-MAD (96 atoms): 439 s on 8 vCPUs (AMD EPYC).", "r²SCAN single points in our DFT code, with a search for lower electronic states (96 atoms): 67 s on 16 vCPUs (AMD EPYC).", "the phases, bands and saddle relaxed again in PBEsol, in our DFT code, with steps from PET-MAD (96 atoms): 351 s on 8 vCPUs (AMD EPYC).", "PBEsol single points in our DFT code, with a search for lower electronic states (96 atoms): 45 s on 16 vCPUs (AMD EPYC).", "the phases, bands and saddle relaxed again in LDA, in our DFT code, with steps from PET-MAD (96 atoms): 274 s on 8 vCPUs (AMD EPYC).", "LDA single points in our DFT code, with a search for lower electronic states (96 atoms): 47 s on 16 vCPUs (AMD EPYC).", "HSE06 single points in our DFT code, with a search for lower electronic states (96 atoms): 33 s on one H200."]}